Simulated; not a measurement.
{"formula": "SrLa5F17", "space_group": "P1", "property": "electric field gradients and quadrupole couplings", "method": {"name": "r²SCAN", "program": "dft", "known_error": "In our tests on 74 crystals, 83 quadrupole couplings of various elements lay typically 10% from the measured ones, and within 25% four times in five, though small ones can be far off."}, "notes": ["The gradients are for atoms at rest. Vzz is the tensor's principal value of largest size. A coupling is the size of eQVzz/h, for the isotope's tabulated quadrupole moment Q (Stone, IAEA, INDC(NDS)-0833, 2021). A site's number counts its element's sites in the structure's order.", "The remaining notes are on the crystal's structure and ground state.", "The gap of a halide in r²SCAN is typically 25 to 35% too narrow, by our tests."], "caution": "Some of these results are doubtful; see the notes after them.", "values": {"sites": {"Sr": {"Vzz_1e21_V_per_m2": 7.55, "asymmetry": 0.26, "isotope": "87Sr", "quadrupole_coupling_size_MHz": 55.6, "highest_NQR_line_MHz": 9.22}, "La1": {"Vzz_1e21_V_per_m2": 2.09, "asymmetry": 0.3, "Vzz_axis": "at 78° to its shortest bond (to F)", "isotope": "139La", "quadrupole_coupling_size_MHz": 10.4, "highest_NQR_line_MHz": 2.21}, "La2": {"Vzz_1e21_V_per_m2": 7.47, "asymmetry": 0.4, "Vzz_axis": "at 88° to its shortest bond (to F)", "isotope": "139La", "quadrupole_coupling_size_MHz": 37.2, "highest_NQR_line_MHz": 7.84}, "La3": {"Vzz_1e21_V_per_m2": 9.07, "asymmetry": 0.36, "Vzz_axis": "at 82° to its shortest bond (to F)", "isotope": "139La", "quadrupole_coupling_size_MHz": 45.2, "highest_NQR_line_MHz": 9.55}, "La4": {"Vzz_1e21_V_per_m2": 3.28, "asymmetry": 0.6, "Vzz_axis": "at 29° to its shortest bond (to F)", "isotope": "139La", "quadrupole_coupling_size_MHz": 16.3, "highest_NQR_line_MHz": 3.37}, "La5": {"Vzz_1e21_V_per_m2": 9.56, "asymmetry": 0.67, "Vzz_axis": "at 39° to its shortest bond (to F)", "isotope": "139La", "quadrupole_coupling_size_MHz": 47.6, "highest_NQR_line_MHz": 9.71}, "F1": {"Vzz_1e21_V_per_m2": 1.38, "asymmetry": 0.3}, "F2": {"Vzz_1e21_V_per_m2": 1.94, "asymmetry": 0.31}, "F3": {"Vzz_1e21_V_per_m2": -1.66, "asymmetry": 0.4}, "F4": {"Vzz_1e21_V_per_m2": 0.7, "asymmetry": 0.05}, "F5": {"Vzz_1e21_V_per_m2": -2.55, "asymmetry": 0.08}, "F6": {"Vzz_1e21_V_per_m2": -1.93, "asymmetry": 0.05}, "F7": {"Vzz_1e21_V_per_m2": -2.01, "asymmetry": 0.86}, "F8": {"Vzz_1e21_V_per_m2": 1.47, "asymmetry": 0.94}, "F9": {"Vzz_1e21_V_per_m2": 0.54, "asymmetry": 0.47}, "F10": {"Vzz_1e21_V_per_m2": -2.3, "asymmetry": 0.58}, "F11": {"Vzz_1e21_V_per_m2": 1.84, "asymmetry": 0.78}, "F12": {"Vzz_1e21_V_per_m2": 2.1, "asymmetry": 0.43}, "F13": {"Vzz_1e21_V_per_m2": -1.54, "asymmetry": 0.17}, "F14": {"Vzz_1e21_V_per_m2": -3.22, "asymmetry": 0.23}, "F15": {"Vzz_1e21_V_per_m2": 2.02, "asymmetry": 0.82}, "F16": {"Vzz_1e21_V_per_m2": -2.79, "asymmetry": 0.17}, "F17": {"Vzz_1e21_V_per_m2": -2.26, "asymmetry": 0.82}}}, "structure": {"cell": {"a": 7.118, "b": 7.215, "c": 7.342, "alpha": 89.28, "beta": 89.6, "gamma": 60.61}, "sites": [["Sr", "1a", 0.0011, 0.009, -0.0025], ["La", "1a", 0.3438, 0.3278, 0.0323], ["La", "1a", 0.3442, 0.0101, 0.5267], ["La", "1a", 0.6478, 0.3584, 0.5311], ["La", "1a", 0.6794, 0.6729, 0.0323], ["La", "1a", 0.9943, 0.6639, 0.5312], ["F", "1a", 0.0257, 1.0074, 0.6452], ["F", "1a", 0.0276, 0.6378, 0.2016], ["F", "1a", 0.2601, 1.0301, 0.2131], ["F", "1a", 0.299, 0.3774, 0.6947], ["F", "1a", 0.3167, 0.6861, 0.4738], ["F", "1a", 0.3693, 0.3096, 0.3607], ["F", "1a", 0.3497, 0.6587, 0.9999], ["F", "1a", 0.383, 0.0038, 0.8597], ["F", "1a", 0.6571, 0.646, 0.6958], ["F", "1a", 0.6643, 0.0032, 0.1074], ["F", "1a", 0.7062, 0.3468, 0.2072], ["F", "1a", 0.6618, 0.2883, 0.8516], ["F", "1a", 0.6568, 0.7094, 0.3614], ["F", "1a", 0.6809, 0.009, 0.5483], ["F", "1a", 0.9437, 0.7316, 0.8485], ["F", "1a", 0.9955, 0.3384, 0.4886], ["F", "1a", 1.0035, 0.3519, -0.0401]], "relaxed_in": "r²SCAN", "starting_structure": "a calculated one from the Materials Project"}, "ground_state": {"method": "r²SCAN", "program": "dft", "energy_above_hull_meV_per_atom": 28, "magnetic_order": "none"}, "notes_on_the_results": {"notes": ["Where the asymmetry is near 1, Vzz's sign and axis say little.", "The remaining notes are on the crystal's structure and ground state.", "The crystal's relaxation moved far from the starting structure."]}, "run_times": {"this_property": ["r²SCAN single point with electric field gradients (23 atoms, 120 k-points): 24 s on 16 vCPUs (AMD EPYC)."]}}